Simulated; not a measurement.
{"material": "PtGa₂ on β-Ga₂O₃(100)", "family": "contacts to zinc oxide and gallium oxide", "design": {"semiconductor": "beta-Ga2O3", "face": "(100)", "contact": "PtGa2"}, "name": "PtGa₂ on β-Ga₂O₃(100)", "semiconductor": "beta-Ga2O3", "semiconductor_face": "(100)", "contact": "PtGa2", "contact_structure": "fluorite type", "contact_space_group": "Fm-3m", "spin": "none, so any magnetic order is left out", "terminating_element": null, "segregated_element": null, "method": "Periodic cells of alternating semiconductor and contact, each with two interfaces and its own orientation of the contact, which takes the strain. The learned potential PET-MAD chose each cell's endings and arrangement. The DFT code then relaxed all but the semiconductor's middle in r²SCAN (PAW, 480 eV). A barrier joins r²SCAN's Fermi level to the bulk's HSE06 band edges through the electrostatic potential in that middle. It and the interface energy are means of the cell's two interfaces. The interface energy is against the bulk semiconductor and the strained contact, whose strain energy is the learned potential's, at the chemical potentials given, which are in the middle of any range that is left free, and against the pure element for any added atoms. That with no reservoir has each cell at the potentials that favour it least, of those that the two crystals allow. A relaxation has settled once its forces are under 0.12 eV/Å and the next step promises under 0.03 eV, or once they are under 0.35 eV/Å and two steps have gained under 0.03 eV.", "check_against_measurements": {"summary": "This method failed its comparison with measurements on such contacts. Against published electron barriers of 28 contacts on ZnO and β-Ga₂O₃, it was 0.57 eV off (root mean square), and 0.28 eV too low on average. The difference between two contacts was 0.75 eV off, which is worse than the 0.25 eV of predicting none, as it makes barriers vary with the metal far more than measured ones do. Compounds and interface energies are unchecked. That comparison came before the search was made to favour stoichiometric faces, and a rerun of most of its cases was still worse than predicting none. The calculated gaps of ZnO and β-Ga₂O₃ are only 2.50 and 4.19 eV, against a measured 3.35 (as quoted in Allen's thesis, University of Canterbury, 2008) and 4.88 (as quoted by Mock et al., Physical Review B 96, 245205, 2017), so hole barriers are probably too low. So these values are this method's, and aren't known to be a real contact's.", "properties": {}}, "notes": ["with one cell, the barrier is that of the arrangement found, and another search could give a different one", "every interface is clean and at 0 K; the search lets the outer 3 to 4 Å of each crystal mix, which for a reactive metal can take up most or all of the contact, as that may be only 11 Å thick", "the search is short and can miss the lowest arrangement, and the barriers have no image lowering or band bending", "the k-mesh is shifted to leave out the zone's centre, so states at a band's very edge aren't sampled; a negative barrier means that the Fermi level lies in the band, and its size is rough", "in choosing the cells, any more or less O than a stoichiometric face has was priced at whichever end of the semiconductor's range of chemical potentials favours it least"], "caution": "Some of these results are doubtful; see the notes after them.", "electron_barrier_eV": 0.68, "hole_barrier_eV": 3.5, "hse06_band_gap_eV": 4.19, "interface_energy_J_per_m2": 1.07, "interface_energy_with_no_reservoir_J_per_m2": 1.22, "values_are": "means over the cells", "cells_without_a_result": 0, "barrier_standard_error_eV": 0.27, "barrier_standard_error_is": "from the 0.27 eV by which such a contact's cells usually scatter", "chemical_potentials_against_the_elements_eV": {"Ga": -0.47, "O": -3.16, "Pt": -0.95}, "cells": [{"contact_face": "(100)", "contact_strains_percent": [2.4, -2.1], "area_angstrom2": 35.3, "formula": "Ga48O47Pt9", "electron_barrier_eV": 0.68, "hole_barrier_eV": 3.5, "interface_energy_J_per_m2": 1.07, "rough_electron_barriers_at_the_semiconductors_upper_and_lower_faces_from_the_field_in_its_middle_eV": [0.61, 0.75], "k_mesh": [6, 4, 1], "largest_force_eV_per_angstrom": 0.07, "relaxation_settled": true, "thickest_mixed_layer_angstrom": 0.0, "contact_atoms": 26, "contact_atoms_over_3.6_angstrom_from_the_semiconductors": 16, "structure_from_the_learned_potential": {"lattice_angstrom": [[0.0, 5.808, 0.0], [-6.077, 0.0, 0.0], [-1.528, -0.133, 36.331]], "species": ["Ga", "Ga", "Ga", "Ga", "Pt", "Pt", "Ga", "Ga", "Ga", "O", "Ga", "O", "O", "O", "O", "O", "O", "Ga", "Ga", "Ga", "Ga", "O", "O", "O", "O", "Ga", "Ga", "Ga", "Ga", "O", "O", "O", "O", "O", "O", "O", "O", "Ga", "Ga", "Ga", "Ga", "O", "O", "O", "O", "Ga", "Ga", "Ga", "Ga", "O", "O", "O", "O", "O", "O", "O", "O", "Ga", "Ga", "Ga", "Ga", "O", "O", "O", "O", "Ga", "Ga", "Ga", "Ga", "O", "O", "O", "O", "O", "O", "O", "O", "Ga", "Ga", "Ga", "Ga", "O", "O", "O", "O", "Ga", "Ga", "Ga", "Ga", "Pt", "Pt", "Pt", "Ga", "Ga", "Ga", "Ga", "Pt", "Pt", "Ga", "Ga", "Ga", "Ga", "Pt", "Pt"], "cartesian_positions_angstrom": [[-2.892, 4.582, -16.774], [-0.148, 4.582, -16.778], [-0.106, 1.543, -16.611], [-2.937, 1.542, -16.612], [-4.561, 3.113, -15.575], [-1.521, 0.138, -15.01], [-3.152, 4.531, -13.932], [-5.967, 4.532, -13.93], [-4.554, 1.771, -13.316], [-4.56, 5.684, -13.282], [-1.517, 1.633, -13.069], [-3.009, 2.892, -12.824], [-6.101, 2.89, -12.822], [-1.519, 1.548, -11.114], [-4.557, 1.65, -11.106], [-1.52, 4.225, -10.913], [-4.558, 4.25, -10.867], [-3.061, 3.037, -10.8], [-6.056, 3.038, -10.8], [-4.556, 0.094, -10.055], [-1.518, 0.022, -10.0], [0.01, 0.104, -9.01], [-3.046, 0.103, -9.01], [-3.033, 2.864, -8.904], [-0.006, 2.864, -8.903], [-4.558, 2.929, -7.854], [-1.52, 2.924, -7.843], [0.004, 5.759, -7.047], [-3.042, 5.758, -7.047], [-4.557, 4.548, -7.018], [-1.518, 4.554, -7.031], [-4.557, 1.347, -6.888], [-1.519, 1.344, -6.884], [-3.039, 0.149, -5.069], [0.002, 0.149, -5.069], [-3.038, 2.77, -4.931], [0.0, 2.77, -4.931], [-1.519, 1.561, -4.864], [-4.557, 1.561, -4.864], [-3.038, 4.38, -4.054], [0.0, 4.38, -4.054], [-1.519, 4.423, -3.02], [-4.557, 4.423, -3.02], [-1.519, 1.426, -2.931], [-4.557, 1.426, -2.931], [0.0, 1.469, -1.897], [-3.038, 1.469, -1.897], [-1.519, 4.288, -1.087], [-4.557, 4.288, -1.087], [0.0, 3.079, -1.02], [-3.038, 3.079, -1.02], [0.0, 5.69, -0.913], [-3.038, 5.69, -0.913], [-1.519, 4.504, 0.913], [-4.557, 4.504, 0.913], [-1.519, 1.308, 1.02], [-4.557, 1.308, 1.02], [0.0, 0.099, 1.087], [-3.038, 0.099, 1.087], [-1.519, 2.918, 1.897], [-4.557, 2.918, 1.897], [0.0, 2.961, 2.931], [-3.038, 2.961, 2.931], [0.0, 5.772, 3.02], [-3.038, 5.772, 3.02], [-4.557, 0.006, 4.054], [-1.519, 0.006, 4.054], [0.0, 2.826, 4.864], [-3.038, 2.826, 4.864], [-4.557, 1.616, 4.931], [-1.519, 1.616, 4.931], [-4.559, 4.23, 5.065], [-1.517, 4.23, 5.066], [-3.038, 3.042, 6.876], [-6.076, 3.035, 6.89], [-3.039, 5.648, 6.97], [-0.001, 5.64, 6.974], [-1.523, 4.435, 7.059], [-4.556, 4.435, 7.06], [-3.038, 1.454, 7.805], [0.001, 1.44, 7.818], [-1.52, 1.481, 8.874], [-4.556, 1.481, 8.876], [-1.53, 4.322, 9.007], [-4.544, 4.323, 9.008], [-6.074, 4.235, 10.065], [-3.035, 4.417, 10.158], [-1.691, 1.178, 10.744], [-4.391, 1.176, 10.747], [-0.007, 2.826, 12.084], [-0.005, 5.761, 12.094], [-3.044, 2.842, 12.114], [-1.593, 4.367, 13.611], [-4.496, 4.364, 13.613], [-1.587, 1.376, 13.739], [-4.502, 1.377, 13.739], [-3.045, 5.734, 15.245], [-0.01, 2.869, 15.108], [-1.497, 1.427, 16.677], [-4.634, 4.317, 16.637], [-4.597, 1.424, 16.675], [-1.46, 4.316, 16.64], [-3.051, 2.881, 18.085], [-0.01, 5.814, 18.2]]}, "structure_relaxed_in_r2scan": {"lattice_angstrom": [[0.0, 5.808, 0.0], [-6.077, 0.0, 0.0], [-1.526, 0.098, 36.211]], "species": ["Ga", "Ga", "Ga", "Ga", "Pt", "Pt", "Ga", "Ga", "Ga", "O", "Ga", "O", "O", "O", "O", "O", "O", "Ga", "Ga", "Ga", "Ga", "O", "O", "O", "O", "Ga", "Ga", "Ga", "Ga", "O", "O", "O", "O", "O", "O", "O", "O", "Ga", "Ga", "Ga", "Ga", "O", "O", "O", "O", "Ga", "Ga", "Ga", "Ga", "O", "O", "O", "O", "O", "O", "O", "O", "Ga", "Ga", "Ga", "Ga", "O", "O", "O", "O", "Ga", "Ga", "Ga", "Ga", "O", "O", "O", "O", "O", "O", "O", "O", "Ga", "Ga", "Ga", "Ga", "O", "O", "O", "O", "Ga", "Ga", "Ga", "Ga", "Pt", "Pt", "Pt", "Ga", "Ga", "Ga", "Ga", "Pt", "Pt", "Ga", "Ga", "Ga", "Ga", "Pt", "Pt"], "cartesian_positions_angstrom": [[-2.792, 4.562, -16.765], [-0.245, 4.563, -16.765], [-0.091, 1.511, -16.64], [-2.945, 1.512, -16.641], [-4.557, 3.174, -15.677], [-1.519, 0.178, -15.0], [-3.164, 4.532, -13.974], [-5.95, 4.532, -13.974], [-4.557, 1.812, -13.587], [-4.558, 5.752, -13.319], [-1.519, 1.659, -13.076], [-3.053, 2.874, -12.843], [-6.062, 2.874, -12.842], [-1.519, 1.534, -11.11], [-4.559, 1.679, -10.943], [-1.52, 4.19, -10.902], [-4.558, 4.266, -10.845], [-3.083, 3.009, -10.81], [-6.032, 3.01, -10.81], [-4.558, 0.091, -10.012], [-1.52, -0.002, -10.016], [-0.012, 0.082, -8.978], [-3.027, 0.081, -8.978], [-3.024, 2.888, -8.879], [-0.015, 2.888, -8.879], [-4.558, 2.931, -7.864], [-1.52, 2.931, -7.831], [-0.001, 5.752, -7.042], [-3.038, 5.751, -7.042], [-4.558, 4.543, -6.986], [-1.52, 4.544, -6.961], [-4.558, 1.344, -6.872], [-1.52, 1.343, -6.856], [-3.042, 0.16, -5.037], [0.004, 0.16, -5.037], [-3.038, 2.77, -4.931], [0.0, 2.77, -4.931], [-1.519, 1.561, -4.864], [-4.557, 1.561, -4.864], [-3.038, 4.38, -4.054], [0.0, 4.38, -4.054], [-1.519, 4.423, -3.02], [-4.557, 4.423, -3.02], [-1.519, 1.426, -2.931], [-4.557, 1.426, -2.931], [0.0, 1.469, -1.897], [-3.038, 1.469, -1.897], [-1.519, 4.288, -1.087], [-4.557, 4.288, -1.087], [0.0, 3.079, -1.02], [-3.038, 3.079, -1.02], [0.0, 5.69, -0.913], [-3.038, 5.69, -0.913], [-1.519, 4.504, 0.913], [-4.557, 4.504, 0.913], [-1.519, 1.308, 1.02], [-4.557, 1.308, 1.02], [0.0, 0.099, 1.087], [-3.038, 0.099, 1.087], [-1.519, 2.918, 1.897], [-4.557, 2.918, 1.897], [0.0, 2.961, 2.931], [-3.038, 2.961, 2.931], [0.0, 5.772, 3.02], [-3.038, 5.772, 3.02], [-4.557, 0.006, 4.054], [-1.519, 0.006, 4.054], [0.0, 2.826, 4.864], [-3.038, 2.826, 4.864], [-4.557, 1.616, 4.931], [-1.519, 1.616, 4.931], [-4.562, 4.224, 5.042], [-1.516, 4.224, 5.043], [-3.039, 3.042, 6.858], [-6.077, 3.036, 6.873], [-3.039, 5.65, 6.943], [-0.0, 5.648, 6.962], [-1.522, 4.44, 7.057], [-4.556, 4.44, 7.057], [-3.039, 1.452, 7.797], [-0.001, 1.446, 7.829], [-1.528, 1.476, 8.867], [-4.55, 1.476, 8.866], [-1.534, 4.32, 8.984], [-4.542, 4.32, 8.984], [-6.076, 4.288, 10.066], [-3.038, 4.348, 10.162], [-1.699, 1.151, 10.753], [-4.38, 1.15, 10.753], [-0.002, 2.843, 12.06], [-0.002, 5.791, 12.108], [-3.04, 2.833, 12.142], [-1.552, 4.354, 13.627], [-4.529, 4.353, 13.626], [-1.547, 1.371, 13.763], [-4.534, 1.372, 13.763], [-3.042, 5.692, 15.146], [-0.003, 2.878, 15.111], [-1.55, 1.453, 16.637], [-4.666, 4.392, 16.566], [-4.535, 1.452, 16.637], [-1.419, 4.39, 16.565], [-3.043, 3.028, 17.962], [-0.006, 5.86, 18.172]]}}], "notes_on_the_results": {"notes": ["the search could add or remove atoms at the chemical potentials given, as if from a reservoir, and the interface energy includes what that gained; had the two crystals been their only source, with pure elements left over, the same cells would give 1.22 J/m², or less if those elements reacted in turn", "the valence edge is the highest level on the k-mesh, without spin–orbit coupling, so the gap and the hole barrier may be a little over this method's converged values"]}, "run_times": ["structure search with the learned potential PET-MAD (104 atoms): 666 s on 16 vCPUs (AMD EPYC).", "r²SCAN relaxation (104 atoms): 108 s on 16 vCPUs (AMD EPYC).", "r²SCAN single point (104 atoms): 296 s on 16 vCPUs (AMD EPYC)."]}